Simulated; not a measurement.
{"formula": "PaInPb2", "space_group": "P4/mmm", "property": "relaxed structure and formation energy", "method": {"name": "r²SCAN", "program": "dft", "known_error": "On compounds of Pa to Cm in our tests, with or without rVV10, it missed over 50 measured formation enthalpies by 0.07 to 0.08 eV per atom and 147 volumes by 2.2% on average. Its competing phases and elements may have used any of our builds. Put on one zero, their energies agreed within 0.13 meV per atom in nine of ten, but about one magnetic run in fifty ended in another state."}, "notes": ["A learned potential took the relaxation's first steps, and DFT finished it. No distortion of lower symmetry was looked for, except any that an order of spins or orbitals brings, so the crystal may be unstable against one.", "The values with spin–orbit coupling rest on a further run, with no atom moved and the spins started along c. All the others leave it out. With Pa to Cm we haven't tested the coupling's effect on the formation energy against measurement, and it can differ much between functionals and between programs.", "The hull is built from a list of measured and predicted phases of these elements, in the same method. Most of those were relaxed by a learned potential and then loosely by DFT, which in a few left the potential's cell as it was.", "In our tests the cohesive energies of Th to Cm missed by up to 1 eV per atom.", "Without spin–orbit coupling, which lowers free atoms of Tl, Pb, Bi and Po, the cohesive energy is too high.", "The states at the Fermi level are averaged over about 0.1 eV.", "Our list of phases has no other structure of this formula, so none was compared.", "Few compounds of Pa have been made, so a missing competing phase is likelier than usual.", "A partly filled 5f shell has several states in r²SCAN, and a calculation can end in one that is up to 0.1 eV per atom above the lowest, with another gap and another ranking of the magnetic orders. In our tests, r²SCAN's volumes for metals with moments on uranium, plutonium or americium ran from 6% too small to 15% too large.", "Protactinium has no stable isotope, so this crystal is radioactive.", "DFT can miss strong correlation in the 5f bands of protactinium, so the real states at the Fermi level may be quite different.", "r²SCAN can give a metal moments that are too large, or that the real one lacks, and can choose the wrong order."], "caution": "Some of these results are doubtful; see the notes after them.", "values": {"formation_energy_eV_per_atom": -0.17, "energy_above_hull_meV_per_atom": 0, "cohesive_energy_eV_per_atom": 3.77, "band_gap_eV": 0.0, "states_at_fermi_level_per_eV_per_atom": 0.61, "unenhanced_sommerfeld_coefficient_mJ_per_K2_per_mol_of_atoms": 1.45, "density_g_per_cm3": 11.77, "volume_Å3_per_atom": 26.83, "magnetic_order": "antiferromagnetic", "kind_of_order_is_decided_in_this_method": true, "net_moment_μB_per_formula_unit": 0.0, "formation_energy_with_spin_orbit_eV_per_atom": -0.187, "band_gap_with_spin_orbit_eV": 0.0, "states_at_fermi_level_with_spin_orbit_per_eV_per_atom": 0.65, "dimensions_of_bonding": 3, "is_polar": false, "nearest_neighbours_Å": {"In–Pb": 3.34, "Pa–Pb": 3.34}, "neighbours": {"Pa": "8 Pb at 3.34 Å and 4 In at 3.41 Å [cuboctahedron]", "In": "8 Pb at 3.34 Å and 4 Pa at 3.41 Å", "Pb": "4 Pa at 3.34 Å, 4 In at 3.34 Å and 4 Pb at 3.41 Å [cuboctahedron]"}, "lowest_mixture_of_other_formulas": [{"formula": "PaPb3", "space_group": "Pm-3m", "share_of_atoms": 0.667, "formation_energy_eV_per_atom": -0.11, "structure_is_by_analogy": true}, {"formula": "PaIn3", "space_group": "Pm-3m", "share_of_atoms": 0.333, "formation_energy_eV_per_atom": -0.252, "structure_is_from": "the Materials Project"}], "energy_above_that_mixture_meV_per_atom": -13}, "structure": {"cell": {"a": 4.818, "c": 4.622}, "sites": [["Pa", "1a", 0, 0, 0], ["In", "1c", 0.5, 0.5, 0], ["Pb", "2e", 0, 0.5, 0.5]], "relaxed_in": "r²SCAN", "before_relaxation": {"source": "a calculated one from the Alexandria database", "space_group": "P4/mmm", "cell": {"a": 4.831, "c": 4.596}, "sites": [["Pa", "1a", 0, 0, 0], ["In", "1c", 0.5, 0.5, 0], ["Pb", "2e", 0, 0.5, 0.5]]}}, "notes_on_the_results": {"notes": ["The formation energy is relative to tetragonal Pa, tetragonal In and fcc Pb.", "The moments on protactinium are the spins alone, without the orbital moment, which opposes the spin and is usually as large or larger. The real moments on protactinium, and their order, may be quite different, and in many such metals they vanish."]}, "run_times": {"relaxation_and_ground_state": ["The learned potential PET-MAD, first guess at the structure, which DFT may not use (4 atoms): 13 s on 4 vCPUs (AMD EPYC).", "r²SCAN single point, 9 runs: from 8 s (4 atoms, 288 k-points, light settings) to 43 s (8 atoms, 432 k-points, spin-polarised) on 4 vCPUs (Intel Xeon), summing to 3.0 min.", "r²SCAN relaxation (4 atoms, 360 k-points, spin-polarised, 4 steps): 22 s on 4 vCPUs (Intel Xeon).", "r²SCAN relaxation, 2 runs (spin-polarised, 5 steps): 13 s (8 atoms, 192 k-points) and 21 s (4 atoms, 1,960 k-points) on 16 vCPUs (Intel Xeon).", "r²SCAN single point with band energies (8 atoms, 432 k-points, bands at 106 k-points, spin-polarised): 10 s on 16 vCPUs (AMD EPYC).", "r²SCAN single point with density of states (8 atoms, 5×5×5 k-mesh, 10×10×10 k-mesh for the density of states, spin-polarised): 8 s on 16 vCPUs (Intel Xeon).", "r²SCAN+SOC single point with density of states (8 atoms, 5×5×5 k-mesh, 10×10×10 k-mesh for the density of states): 1.7 min on 16 vCPUs (Intel Xeon).", "Together these used 56 vCPU-minutes."]}}